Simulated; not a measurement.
{"formula": "RbZn4(BO3)3", "space_group": "P2/c", "property": "point defect", "of": {"defect": "Mn on Zn's site", "site": ["Zn", "4g", 0.209, 0.3348, 0.5609]}, "method": {"name": "DD-RSH-CAM supercell at one k-point, with the atoms held where r²SCAN left them after a search in PBEsol, and corrected for its size", "program": "VASP 6.6.1, with our DFT code for the band gap and the permittivities, and pydefect 0.10.1 for the correction", "known_error": "Only four levels of V to Ni in semiconductors were checked, which were 0.5 eV from measured ones on average and up to 1.2."}, "notes": ["Where Mn has a partly filled d or f shell, its levels are less sure, since its structures and spins come from semilocal functionals, and a hybrid too can misplace such a shell.", "Only the nearest neighbours are listed, so longer bonds may be left out.", "The remaining notes are on the crystal's structure and ground state.", "The gap in r²SCAN is typically 20 to 30% too narrow, by our tests."], "caution": "Some of these results are doubtful; see the notes after them.", "structure": {"cell": {"a": 6.854, "b": 5, "c": 12.696, "beta": 92.46}, "sites": [["Rb", "2e", 0, 0.2289, 0.25], ["Zn", "4g", 0.209, 0.3348, 0.5609], ["Zn", "4g", 0.487, 0.1494, 0.1246], ["B", "2f", 0.5, 0.6538, 0.25], ["B", "4g", 0.1897, 0.1531, 0.9535], ["O", "2f", 0.5, 0.3773, 0.25], ["O", "4g", 0.0436, 0.2525, 0.8914], ["O", "4g", 0.2628, 0.1057, 0.4381], ["O", "4g", 0.2737, 0.2956, 0.0378], ["O", "4g", 0.4065, 0.2087, 0.669]], "relaxed_in": "r²SCAN", "starting_structure": "a measured one from the Crystallography Open Database"}, "values": {"host_band_gap_eV": 7.3, "stable_charges": [3, 1, 0], "transition_levels": [{"charges": "+3/+1", "above_valence_band_eV": 1.06, "below_conduction_band_eV": 6.24}, {"charges": "+1/0", "above_valence_band_eV": 2.28, "below_conduction_band_eV": 5.02}]}, "ground_state": {"method": "r²SCAN", "program": "our DFT code", "energy_above_hull_meV_per_atom": 4, "magnetic_order": "none"}, "notes_on_the_results": {"notes": ["Charges from +3 to −1 were calculated, in a supercell of 68 atoms whose images lie 8.5 Å apart. There, at one mean-value k-point, away from Γ, VASP relaxed 33 defect structures with PBEsol, and then, with r²SCAN, the best at each charge that the defect held. A relaxation stops, often at its first step in the second functional, once it is predicted to gain under 4 meV more in the first or 8 meV in the second, and that gain is counted. One that runs out of steps may have up to 50 meV left. The size correction (after Kumagai and Oba) uses a static permittivity of 6.7 to 8.2 by axis. Of two sites it is on the one that is lowest at a charge of +3, by 0.34 eV in PBEsol. Its other charges were started only there, and on another site its levels may differ.", "VASP then ran DD-RSH-CAM on five of the defect's structures and on the perfect cell, with the atoms held. Those are the states that were stable in r²SCAN or might become so, with any other spin that lay lowest in PBEsol but that neither of the two could hold, and the hybrid hasn't tested any other charge. The valence-band top is the perfect cell's highest level, moved by r²SCAN's step from its k-point to the true top, and the gap of 7.3 eV is DD-RSH-CAM's by our DFT code. DD-RSH-CAM's share of exact exchange falls from 100% at short range to 36% at long range, which is the inverse of the crystal's electronic permittivity, and is half way between at 0.3 Å.", "As the Fermi level rises through the gap, the defect's charge goes from +3 to +1, then 0. (+3/+1) lies 1.06 eV above the valence-band top and 6.24 eV below the conduction-band bottom. It takes more than one electron at once (negative U), and there the charge +2 lies 0.25 eV higher. (+1/0) lies 2.28 eV above the valence-band top and 5.02 eV below the conduction-band bottom. No negative state was found to be stable in the gap.", "Counting from the valence-band top, the study from r²SCAN's energies, in HSE06's gap of 4.8 eV, has (+2/+1) at 0.79 eV; (+1/0) at 1.66 eV. That puts (+2/+1) 3.98 eV and (+1/0) 3.10 eV below HSE06's conduction-band bottom.", "At a charge of +3, with four unpaired electrons and 70% of the atoms' spin on one Mn, it has 5 O at 1.77 to 1.95 Å, where Zn had 4 O at 1.90 to 1.99 Å, and lies 0.3 Å off the site, and 2 O atoms have moved 0.9 to 1.0 Å off their sites. At a charge of +1, with four unpaired electrons and 98% of the atoms' spin on one Mn, it has 4 O at 1.85 to 1.95 Å, where Zn had 4 O at 1.90 to 1.99 Å. At a charge of 0, with five unpaired electrons and 97% of the atoms' spin on one Mn, it has 4 O at 1.99 to 2.07 Å, where Zn had 4 O at 1.90 to 1.99 Å.", "At a charge of +3, DD-RSH-CAM leaves a force of 5.5 eV/Å, net of any in the perfect cell, on an atom, so that state might gain up to some tenths of an eV by relaxing.", "In the study in r²SCAN, the last hole at a charge of +3 is bound hardly more deeply, if at all, than one that traps itself in the perfect crystal, which gains 0.70 eV with its self-interaction avoided. So it may belong or pass to the host, and that charge may not be stable. In our tests on nine oxides of Zn, Cd or main-group metals, DD-RSH-CAM's gap was always wider than the measured one, by 0.7 eV on average. So this gap may be too wide, and levels may lie nearer one edge or both than is given."]}, "run_times": {"this_property": ["Our DFT code, r²SCAN DFPT permittivity and Born charges with their ground state (34 atoms, 24 k-points, further k-points of its own for the field's response): 67 s on 16 vCPUs (Intel Xeon).", "Our DFT code, RPA@r²SCAN dielectric matrix at one q-point with its ground state (34 atoms, 2 k-points, 1,813 empty bands, 150 eV screening cutoff): 2.0 min on 16 vCPUs (Intel Xeon).", "Our DFT code, DD-RSH-CAM single point (34 atoms, 18 k-points): 2.5 min on 16 vCPUs (Intel Xeon).", "Our DFT code, DD-RSH-CAM's screened stand-in single point with band energies (34 atoms, 18 k-points, bands at 1 k-point): 3.0 min on 16 vCPUs (Intel Xeon).", "Our DFT code, r²SCAN single point (34 atoms, 24 k-points): 45 s on 4 vCPUs (Intel Xeon).", "Our DFT code, HSE06 single point with band energies (34 atoms, 18 k-points, bands at 1 k-point): 2.6 min on 16 vCPUs (Intel Xeon).", "Our DFT code, r²SCAN single point with band energies (34 atoms, 50 k-points, bands at 4 k-points): 18 s on 16 vCPUs (Intel Xeon).", "Our DFT code, r²SCAN DFPT Γ-point phonons, permittivity and Born charges with their ground state (34 atoms, 24 k-points, further k-points of its own for the field's response): 3.3 min on 16 vCPUs (Intel Xeon).", "pydefect, finite-size charge corrections, 36 runs: 2 to 3 s each on 4 vCPUs, summing to 90 s.", "Its runs, timed or not, include those on the perfect crystal, and the semilocal search for the defect's structures."]}}